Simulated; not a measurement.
{"formula": "Ta6VW5", "space_group": "Immm", "property": "plasma frequency and Fermi velocity", "method": {"name": "r²SCAN", "program": "The DFT code and BoltzTraP2 26.3.1", "known_error": "In our tests on 28 metals, its plasma frequencies missed the measured ones by 13% in the median and were mostly too high, most of all in the magnets Fe and FeSn, at 1.7 and 2.6 times the measured."}, "notes": ["The sums over the Fermi surface are at 300 K, without spin–orbit coupling. The plasma frequency is Drude's, unscreened. All electrons are taken to have one mean free path λ, which isn't calculated. Correlations that make electrons heavier are left out.", "These are the figures of the magnetic order that is given, and can change much with that order.", "The remaining notes are on the crystal's structure and ground state.", "r²SCAN can give a metal moments that are too large, or that the real one lacks, and can choose the wrong order."], "caution": "Some of these results are doubtful; see the notes after them.", "values": {"plasma_frequency_eV": 5.14, "rms_fermi_velocity_1e5_m_per_s": 4.98, "resistivity_times_mean_free_path_1e-16_ohm_m2": 10.1, "lowest_plasma_frequency_eV": 4.98, "highest_plasma_frequency_eV": 5.22, "resistivity_times_mean_free_path_along_best_axis_1e-16_ohm_m2": 9.82, "resistivity_times_mean_free_path_along_worst_axis_1e-16_ohm_m2": 10.6}, "structure": {"cell": {"a": 4.559, "b": 6.438, "c": 13.674}, "sites": [["Ta", "4g", 0, 0.2511, 0], ["Ta", "8l", 0, 0.2496, 0.3332], ["V", "2b", 0, 0.5, 0.5], ["W", "2c", 0.5, 0.5, 0], ["W", "4i", 0, 0, 0.1643], ["W", "4j", 0.5, 0, 0.3331]], "relaxed_in": "r²SCAN", "starting_structure": "a calculated one from the Alexandria database"}, "ground_state": {"method": "r²SCAN", "program": "dft", "energy_above_hull_meV_per_atom": 21, "magnetic_order": "antiferromagnetic"}, "notes_on_the_results": {"notes": ["The plasma frequency is 5.22 eV along c, 5.22 along b and 4.98 along a, with a root mean square of 5.14. On their own k-mesh, these sums have 0.68 states per eV and atom at the Fermi level.", "The resistivity times λ is 9.82 × 10⁻¹⁶ Ω m² along c, 10.0 along b and 10.6 along a, with a harmonic mean of 10.1.", "A check of the slopes at some points suggests that the interpolation makes the plasma frequency about 4% too low."]}, "run_times": {"this_property": ["r²SCAN single point with band energies, 60 runs (24 atoms, 256 k-points, spin-polarised): from 3.8 min (bands at 165 k-points) to 8.2 min (bands at 306 k-points) on 16 vCPUs, summing to 6.5 h.", "BoltzTraP2, band interpolation and Boltzmann transport, 4 runs (24 atoms): from 7 s (36 bands, 64 irreducible k-points) to 16 s (38 bands, 1,233 irreducible k-points) on 4 vCPUs (Intel Xeon), summing to 45 s.", "BoltzTraP2, band interpolation and Boltzmann transport, 2 runs (24 atoms, 38 bands): 40 s (3,312 irreducible k-points) and 4.2 min (9,462 irreducible k-points) on 32 vCPUs (AMD EPYC).", "Together these used 106 vCPU-hours."]}}